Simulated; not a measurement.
{"formula": "Ca2RuGaN", "space_group": "P4/mmm", "property": "orbital make-up of the electronic states", "method": {"name": "r²SCAN, with Löwdin's projections of the states", "program": "our DFT code", "known_error": "In our tests on 61 crystals, our DFT code and VASP agreed within 0.05 eV on a centre and 1 point on a share nine times in ten, but another choice of orbitals often changes a share by 10 to 60% of itself, and typically moves a centre by 0.1 eV, or by 0.3 for an early metal's d and 0.7 for a metal's p."}, "notes": ["Our DFT code projects the states on free atoms' orbitals, made orthogonal by Löwdin's method, and our own script averages over energy, so counts and shares are approximate.", "A shell's centre is the mean energy of the middle 80% of its filled states, over all its element's atoms, and its marks are the means around their 10% and 90% points. Its count includes its share of the bonds, so a formally empty shell has one too.", "What a shell has below the lowest energy that is counted, as in the 2s bands of N, O and F, is left out, so its count can be short.", "Energies are from the Fermi level, and states are counted down to −12 eV, or −17 for Ga 4s. A shell may have gaps between its marks, so its centre is a mean and needn't be a level. Weight in a distant band can pull a mark far out, and the centre too.", "Densities of states are of both spins, and are converged to about 5%, except beside narrow peaks and in dips. Those at the Fermi level are averaged over about 0.1 eV, so beside a steep edge they take in its tail.", "The rest of the states lies in shells that aren't named, such as most elements' outer s, or in no orbital, as between the atoms. Most metals' empty p shells aren't projected on, so their neighbours' counts and shares take in part of that weight.", "The empty d shell of Ca is projected on for the shares, and not for the counts.", "The d shell of Ca is wide enough to take in part of the neighbours' states, so its weight at the Fermi level can be too high."], "values": {"filled_shells": {"Ru 4d": {"electrons_per_atom": 7.1, "centre_eV": -2.29, "lower_mark_eV": -5.6, "upper_mark_eV": -1.0}, "Ga 4s": {"electrons_per_atom": 1.6, "centre_eV": -6.18, "lower_mark_eV": -7.0, "upper_mark_eV": -3.6}, "Ga 4p": {"electrons_per_atom": 2.7, "centre_eV": -1.65, "lower_mark_eV": -3.1, "upper_mark_eV": -0.5}, "N 2p": {"electrons_per_atom": 4.3, "centre_eV": -4.69, "lower_mark_eV": -6.6, "upper_mark_eV": -2.3}}, "states_at_the_fermi_level_per_eV_per_atom": 0.27, "mean_states_per_eV_per_atom_in_ranges_from_the_fermi_level": {"−1.5 to 0 eV": 0.54, "−0.3 to 0 eV": 0.26, "0 to 0.3 eV": 0.37, "0 to 1.5 eV": 0.49}, "shares_at_the_fermi_level_percent": {"Ru 4d": 32, "Ga 4p": 29, "Ca 3d": 23, "N 2p": 7, "Ga 4s": 2, "the rest": 7}, "states_at_the_fermi_level_per_eV_per_atom_of_its_element": {"Ca 3d": 0.15, "Ru 4d": 0.43, "Ga 4s": 0.025, "Ga 4p": 0.39, "N 2p": 0.098}}, "structure": {"cell": {"a": 4.951, "c": 3.799}, "sites": [["Ca", "2e", 0, 0.5, 0.5], ["Ru", "1a", 0, 0, 0], ["Ga", "1c", 0.5, 0.5, 0], ["N", "1b", 0, 0, 0.5]], "relaxed_in": "r²SCAN", "starting_structure": "a calculated one from the Alexandria database"}, "ground_state": {"method": "r²SCAN", "program": "our DFT code", "energy_above_hull_meV_per_atom": 105, "magnetic_order": "none"}, "notes_on_the_results": {"notes": ["Within 1.5 eV of the Fermi level the density of states, per eV and atom and averaged over about 0.1 eV, is highest (1.54) at the lower end of that range. Within 1.5 eV of the Fermi level it is lowest (0.26) at −0.15 eV."]}, "run_times": {"this_property": ["Our DFT code, r²SCAN single point with density of states, 2 runs (5 atoms, 441 k-points, 2,873-point k-mesh for the density of states): 19 s each on 4 vCPUs (AMD EPYC).", "Of these, the runs added for the analysis of the shells (methods run: r²SCAN) used 76 vCPU-seconds.", "Of these, the runs added for the analysis of the Fermi level (methods run: r²SCAN) used 76 vCPU-seconds.", "A calculation may also rest on runs that weren't added for it."]}}